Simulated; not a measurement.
{"formula": "LaAu2(SO4)4", "space_group": "C2/m", "property": "Mössbauer parameters", "of": {"nucleus": "197Au"}, "method": {"name": "r²SCAN", "program": "dft", "known_error": "Those of linear gold(I) were 11 to 38% too small, and those of square-planar gold(III) up to 1.9 mm/s off, most of all where the measured one is near zero. These runs use the DFT code's usual PAW data, as the ground state did."}, "notes": ["The hyperfine field rests on the calculated magnetic order, leaves out its orbital and dipolar parts, which can be as large, and isn't given as a value. It has hardly been tested at this nucleus, and may be several times off.", "Spin–orbit coupling is left out, which can move the gradients at and beside Au. In our tests it moved some heavy elements' by next to nothing, and Bi's in Bi₂Se₃ by over half.", "The gradients are those of the magnetic state, whose order, uneven filling of the orbitals or slight distortion can give a site a gradient or an asymmetry that the structure's symmetry forbids.", "The line was fitted to shifts from −1.47 to +2.45 mm/s, so one outside that range may be further off.", "The remaining notes are on the crystal's structure and ground state.", "r²SCAN can choose the wrong magnetic order, or give one to a crystal that really has none."], "caution": "The crystal's structure or ground state is in some doubt; see the notes after the results.", "values": {"sites": {"Au1": {"isomer_shift_mm_per_s": null, "quadrupole_splitting_mm_per_s": 2.33, "Vzz_1e21_V_per_m2": 21.9, "asymmetry": 0.12, "Vzz_axis": "at 88° to its shortest bond (to O)", "contact_hyperfine_field_T": null}, "Au2": {"isomer_shift_mm_per_s": null, "quadrupole_splitting_mm_per_s": 0.8, "Vzz_1e21_V_per_m2": 7.24, "asymmetry": 0.54, "Vzz_axis": "at 86° to its shortest bond (to O)", "contact_hyperfine_field_T": null}}}, "structure": {"cell": {"a": 9.143, "b": 9.056, "c": 8.73, "beta": 108.98}, "sites": [["La", "2a", 0, 0, 0], ["Au", "2c", 0, 0, 0.5], ["Au", "2d", 0, 0.5, 0.5], ["S", "8j", 0.1683, 0.2519, 0.736], ["O", "8j", 0.0246, 0.3502, 0.675], ["O", "8j", 0.1397, 0.1632, 0.8626], ["O", "8j", 0.1795, 0.1589, 0.6001], ["O", "8j", 0.1934, 0.1572, 0.207]], "relaxed_in": "r²SCAN", "starting_structure": "a guess, made by putting other elements into another crystal's structure, and relaxing or resizing it with learned potentials"}, "ground_state": {"method": "r²SCAN", "program": "dft", "energy_above_hull_meV_per_atom": 3, "magnetic_order": "ferromagnetic", "kind_of_order_is_decided_in_this_method": false}, "notes_on_the_results": {"notes": ["The parameters are for atoms at rest. Velocities are for the γ ray of 77.3 keV. The splitting has the sign of eQVzz, for the ground level's tabulated quadrupole moment Q of +547 mb (Stone, IAEA, INDC(NDS)-0833, 2021). A site's number counts its element's sites in the structure's order.", "At Au1 the isomer shift comes out as −3.18 mm/s.", "At Au1 the calculation gives a contact hyperfine field of −151.4 T, counted as positive along the crystal's net spin moment.", "At Au2 the isomer shift comes out as −0.11 mm/s.", "At Au2 the calculation gives a contact hyperfine field of −0.5 T, counted as positive along the crystal's net spin moment.", "By Löwdin's projections in the DFT code, Au1's d orbitals hold 9.30 electrons, and dxy + dx²−y² − (dxz + dyz)/2 − dz² is −0.45, with z along the axis of Vzz; Au2's d orbitals hold 8.99 electrons, and dxy + dx²−y² − (dxz + dyz)/2 − dz² is −0.72, with z along the axis of Vzz. These counts move charge from anions to cations, so they compare only between sites with like neighbours, and to about 0.03 electron. A positive imbalance makes Vzz more positive, but uneven p orbitals, which aren't counted, often outweigh it.", "The isomer shift is against a source in Pt, from the density at the nucleus by a straight line that is fitted to the measured shifts of 12 sites. It misses those by nearly a fifth of their range, so the shift isn't given as a value.", "The remaining notes are on the crystal's structure and ground state.", "The magnetic order is undecided, since the lowest states are too close to rank with confidence.", "The gap depends on the order: in r²SCAN and on the same k-points, another state, with opposed spins and no net moment, has a gap that is 0.05 eV wider.", "Without a U, the gap in r²SCAN of a compound with moments on an open d shell can be several times too narrow."]}, "run_times": {"this_property": ["r²SCAN single point with electric field gradients (23 atoms, 128 k-points, spin-polarised): 1.9 min on 4 vCPUs (Intel Xeon).", "r²SCAN single point (23 atoms, 128 k-points, spin-polarised): 44 s on 16 vCPUs (AMD EPYC).", "Together these used 19 vCPU-minutes."]}}